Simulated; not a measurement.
{"material": "amorphous C₄₄H₂₅Si₁₉N₁₂ at 2.730 g/cm³", "family": "covalent amorphous films", "design": {"base": "C", "second": "H", "second_percent": 25, "third": "Si", "third_percent": 19, "fourth": "N", "fourth_percent": 12, "packing": 102}, "nominal_atomic_percent": {"C": 44.0, "H": 25.0, "N": 12.0, "Si": 19.0}, "method": "One cell of this glass, which learned potentials quenched from the melt and DFT then relaxed. One cell's values scatter about the glass's. Springs hindered gas molecules from forming while it was hot, and where there is Si they also hinder any O from bonding to C or H. The density is an input. So fast a quench leaves far more dangling bonds than a real film has, and the composition may really crystallise or unmix. VASP then calculated the cells in r²SCAN+rVV10 at one k-point, without spin. A cell counts as relaxed if no force is over 0.15 eV/Å. A learned potential proposes how the ions follow a strain or a field, and directions in which it slides are pinned. That can leave one cell's modulus a fifth too high. The moduli are Voigt's averages, an upper bound. Neighbours are counted within 0.4 Å of the sum of their covalent radii but not across four-membered rings, and their means are over the atoms other than hydrogen. The mean bond length averages each kind of bond's median, and leaves out bonds to hydrogen. The formation energy is from the elements' crystals and molecules, whose runs had their own cutoff and k-meshes, with no correction. The electrons' responses are plain r²SCAN's. The spectrum is of independent electrons on a finer mesh, with the empty bands raised by HSE06's shift. The index is at 633 nm, from ε∞ in a finite field, with that spectrum's dispersion. A defect's absorption can pull a cell's index below √ε∞.", "check_against_measurements": {"summary": "Against measurements on deposited films, at their measured densities, this method's mean error, and its root-mean-square error in a change, were: Young's modulus 15% high and 31% (9 cases, and 4 with no value); index 31% high and 76% (10 cases, and 7 with no value); dielectric constant κ 4% low and 23% (13 cases, and 1 with no value). Over amorphous materials of all sorts, they were 1% high and 2% for 50 bond lengths, and 1% high and 13% for 53 coordination numbers. The index did no better than predicting no change. No formation energy or thermal conductivity was compared.", "properties": {"Young's modulus": {"bar": "missed, with an error in a change of 31%, against a bar of 22% and 143% for predicting no change", "least_change_taken_as_resolved": "37%"}, "dielectric constant κ": {"bar": "missed, with an error in a change of 23%, against a bar of 15% and 40% for predicting no change", "least_change_taken_as_resolved": "27%"}, "mean bond length": {"bar": "missed, with an error in a change of 2.7% among films, against a bar of 2% and 22% for predicting no change", "least_change_taken_as_resolved": "4%"}, "mean coordination number": {"bar": "missed, with an error in a change of 13% (15% among films), against a bar of 10% and 69% for predicting no change", "least_change_taken_as_resolved": "17%"}}, "failed": {"refractive index": "an error in a change of 76%, against a bar of 3.5% and 18% for predicting no change"}}, "atoms_in_the_cell": {"C": 53, "H": 30, "N": 14, "Si": 23}, "density_g_per_cm3": 2.73, "youngs_modulus_gpa": 257.336, "mean_coordination": 3.578, "mean_bond_length_angstrom": 1.685, "formation_energy_ev_per_atom": -0.007, "pressure_gpa": 12.292, "bulk_modulus_gpa": 181.331, "shear_modulus_gpa": 101.836, "electronic_dielectric_constant": 6.996, "hse06_gap_between_levels_at_gamma_ev": 0.724, "failures": [], "structure_from_the_learned_potential": {"cubic_cell_side_angstrom": 9.718, "positions_angstrom": {"C": [[3.086, 2.132, 3.46], [0.25, 7.063, 4.908], [0.765, 1.21, 6.768], [4.195, 2.774, 7.818], [6.239, 9.121, 6.167], [5.582, 1.125, 3.591], [1.814, 7.26, 7.425], [0.371, 7.636, 7.414], [9.28, 7.165, 6.245], [8.033, 4.143, 8.867], [7.9, 1.265, 6.614], [4.328, 8.613, 7.726], [2.877, 0.715, 5.418], [3.487, 5.235, 3.979], [4.75, 7.295, 5.697], [9.198, 6.803, 3.744], [2.721, 1.929, 4.888], [1.42, 5.549, 2.807], [1.645, 6.599, 5.003], [6.771, 7.566, 4.412], [1.949, 1.647, 2.444], [7.686, 8.834, 8.709], [8.725, 5.787, 6.53], [4.263, 1.342, 2.871], [2.213, 5.871, 3.907], [4.896, 4.089, 5.722], [7.251, 5.68, 6.722], [7.744, 6.948, 3.495], [3.765, 6.236, 6.192], [1.361, 9.117, 3.266], [0.039, 6.011, 2.645], [5.102, 8.358, 6.553], [3.386, 4.733, 1.655], [7.984, 2.717, 6.459], [3.702, 9.701, 2.506], [1.862, 0.199, 6.339], [4.172, 4.828, 2.769], [7.1, 8.655, 5.182], [3.979, 5.049, 5.284], [5.489, 4.344, 2.731], [6.06, 2.011, 9.514], [2.197, 0.13, 2.256], [5.07, 3.913, 7.206], [6.763, 2.502, 1.138], [5.502, 7.035, 4.571], [2.356, 6.723, 6.167], [6.534, 0.714, 6.79], [4.613, 2.445, 9.273], [0.68, 5.561, 9.384], [6.466, 4.082, 1.608], [4.884, 9.083, 9.031], [9.106, 0.6, 6.471], [2.039, 4.807, 1.798]], "H": [[8.217, 8.893, 7.779], [3.211, 3.179, 3.274], [6.929, 6.433, 7.438], [1.29, 9.708, 4.162], [3.875, 1.787, 0.005], [3.88, 8.974, 3.305], [8.963, 2.975, 6.893], [5.269, 6.252, 3.888], [4.469, 1.874, 1.942], [4.873, 7.667, 2.578], [3.819, 4.388, 0.741], [1.787, 8.156, 3.521], [0.346, 8.964, 2.917], [5.544, 0.2, 4.155], [6.755, 5.908, 5.801], [5.712, 1.877, 4.393], [1.371, 9.132, 5.739], [4.26, 9.361, 1.645], [5.802, 1.446, 6.444], [7.219, 7.864, 8.771], [0.289, 8.706, 7.572], [4.553, 3.366, 0.112], [2.837, 6.86, 1.379], [2.239, 2.138, 1.516], [9.553, 7.271, 8.277], [3.559, 9.693, 5.022], [4.162, 0.029, 9.496], [8.981, 5.185, 5.658], [6.568, 2.594, 8.742], [4.18, 1.884, 7.188]], "N": [[7.543, 9.397, 1.698], [5.457, 7.428, 1.792], [2.931, 7.432, 0.524], [0.237, 8.285, 0.723], [2.018, 0.07, 9.019], [7.779, 6.624, 0.773], [1.657, 2.847, 9.288], [1.28, 4.047, 6.952], [9.471, 3.347, 1.556], [9.2, 1.249, 9.599], [8.457, 1.625, 3.429], [0.385, 3.194, 4.398], [5.425, 6.102, 9.175], [7.642, 4.205, 4.207]], "Si": [[7.112, 7.737, 1.962], [8.39, 2.746, 0.361], [9.493, 6.635, 0.875], [1.824, 8.913, 0.726], [6.344, 0.351, 8.665], [8.462, 2.844, 4.684], [7.078, 1.186, 2.478], [4.364, 5.589, 7.912], [7.917, 5.09, 2.75], [6.939, 3.982, 7.349], [5.994, 3.958, 4.337], [8.663, 9.391, 0.367], [1.31, 2.76, 5.745], [8.838, 8.787, 5.548], [2.606, 8.919, 7.648], [0.998, 4.029, 0.617], [2.541, 3.63, 8.046], [4.782, 7.514, 0.239], [0.948, 1.38, 8.68], [2.322, 6.267, 8.881], [9.572, 4.87, 7.893], [0.269, 2.331, 2.883], [6.844, 5.269, 0.18]]}}, "structure_relaxed_by_dft": {"cubic_cell_side_angstrom": 9.718, "positions_angstrom": {"C": [[3.12, 2.168, 3.48], [0.257, 6.985, 4.895], [0.746, 1.213, 6.73], [4.224, 2.684, 7.76], [6.217, 9.118, 6.132], [5.605, 1.126, 3.596], [1.783, 7.273, 7.424], [0.358, 7.656, 7.386], [9.285, 7.161, 6.209], [8.072, 4.133, 8.847], [7.888, 1.267, 6.592], [4.313, 8.714, 7.692], [2.836, 0.693, 5.382], [3.517, 5.264, 3.96], [4.731, 7.257, 5.747], [9.201, 6.806, 3.737], [2.73, 1.927, 4.891], [1.436, 5.566, 2.795], [1.643, 6.566, 5.013], [6.741, 7.53, 4.398], [1.992, 1.709, 2.455], [7.699, 8.834, 8.678], [8.723, 5.792, 6.525], [4.286, 1.365, 2.883], [2.233, 5.873, 3.898], [4.896, 4.086, 5.719], [7.253, 5.681, 6.727], [7.722, 6.919, 3.47], [3.74, 6.191, 6.239], [1.313, 9.2, 3.33], [0.039, 6.012, 2.632], [5.083, 8.367, 6.549], [3.391, 4.722, 1.636], [7.979, 2.717, 6.422], [3.696, 0.011, 2.517], [1.826, 0.187, 6.308], [4.192, 4.846, 2.746], [7.065, 8.642, 5.139], [3.99, 5.05, 5.292], [5.505, 4.362, 2.712], [6.079, 1.988, 9.493], [2.181, 0.195, 2.31], [5.104, 3.843, 7.197], [6.773, 2.495, 1.122], [5.492, 6.985, 4.616], [2.33, 6.694, 6.2], [6.525, 0.704, 6.764], [4.63, 2.411, 9.226], [0.716, 5.597, 9.376], [6.506, 4.082, 1.594], [4.889, 9.023, 9.056], [9.088, 0.599, 6.459], [2.052, 4.819, 1.784]], "H": [[8.264, 8.996, 7.778], [3.262, 3.218, 3.32], [6.895, 6.409, 7.454], [0.973, 0.161, 4.105], [3.894, 1.765, 9.705], [3.88, 8.981, 3.296], [8.966, 2.987, 6.83], [5.288, 6.161, 3.973], [4.49, 1.893, 1.947], [4.863, 7.558, 2.587], [3.803, 4.267, 0.761], [1.845, 8.379, 3.799], [0.405, 8.811, 2.886], [5.564, 0.197, 4.159], [6.738, 5.903, 5.809], [5.774, 1.869, 4.401], [1.335, 9.118, 5.711], [4.222, 9.376, 1.639], [5.784, 1.441, 6.449], [7.272, 7.844, 8.695], [0.267, 8.731, 7.53], [4.576, 3.366, 0.023], [2.739, 6.973, 1.485], [2.3, 2.18, 1.518], [9.526, 7.299, 8.246], [3.494, 9.661, 4.956], [4.205, 9.693, 9.574], [8.973, 5.166, 5.666], [6.59, 2.541, 8.699], [4.195, 1.776, 7.161]], "N": [[7.522, 9.39, 1.674], [5.437, 7.399, 1.774], [2.871, 7.542, 0.637], [0.235, 8.317, 0.735], [2.007, 0.099, 9.019], [7.791, 6.632, 0.726], [1.656, 2.869, 9.25], [1.245, 4.03, 6.947], [9.489, 3.374, 1.523], [9.204, 1.246, 9.597], [8.489, 1.639, 3.38], [0.397, 3.218, 4.372], [5.434, 6.001, 9.166], [7.649, 4.198, 4.214]], "Si": [[7.092, 7.721, 1.931], [8.405, 2.745, 0.344], [9.508, 6.653, 0.866], [1.807, 8.988, 0.757], [6.326, 0.307, 8.655], [8.481, 2.831, 4.655], [7.094, 1.174, 2.459], [4.226, 5.455, 8.016], [7.922, 5.083, 2.745], [6.95, 3.972, 7.345], [5.994, 3.97, 4.324], [8.651, 9.39, 0.349], [1.303, 2.779, 5.732], [8.758, 8.786, 5.582], [2.588, 8.942, 7.643], [1.024, 4.054, 0.581], [2.606, 3.665, 8.009], [4.726, 7.41, 0.209], [0.946, 1.407, 8.66], [2.367, 6.401, 8.947], [9.62, 4.88, 7.878], [0.295, 2.384, 2.853], [6.873, 5.257, 0.158]]}}, "run_times": ["melt and quenches on learned NEPs in LAMMPS, and an anneal on PET-MAD-S 1.6, 6 runs (120 to 125 atoms): 10,136 to 10,728 s each on 4 vCPUs (AMD EPYC).", "r²SCAN+rVV10 relaxation in VASP, 6 runs (120 to 125 atoms): 452 to 1,100 s each on 16 vCPUs (AMD EPYC).", "r²SCAN response to a field in VASP, 2 runs (120 to 123 atoms): 921 to 1,303 s each on 16 vCPUs (AMD EPYC).", "r²SCAN+rVV10 force constants in VASP, 2 runs (120 to 123 atoms): 415 to 861 s each on 16 vCPUs (AMD EPYC, Intel Xeon).", "r²SCAN+rVV10 elastic constants in VASP, 6 runs (120 to 125 atoms): 557 to 1,098 s each on 16 vCPUs (AMD EPYC).", "HSE06 levels in VASP, 4 runs (120 to 123 atoms): 77 to 483 s each on 16 vCPUs (AMD EPYC).", "r²SCAN optical spectrum in VASP, 4 runs (120 to 123 atoms): 313 to 493 s each on 16 vCPUs (AMD EPYC).", "r²SCAN response to a field in VASP, with no result, 2 runs: 55 to 3,721 s each on 16 vCPUs (AMD EPYC)."]}